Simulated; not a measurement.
{"formula": "Pd5Bi3", "space_group": "Cmcm", "property": "orbital make-up of the electronic states", "method": {"name": "r²SCAN, with Löwdin's projections of the states", "program": "our DFT code", "known_error": "In our tests on 61 crystals, our DFT code and VASP agreed within 0.05 eV on a centre and 1 point on a share nine times in ten, but another choice of orbitals often changes a share by 10 to 60% of itself, and typically moves a centre by 0.1 eV, or by 0.3 for an early metal's d and 0.7 for a metal's p."}, "notes": ["Our DFT code projects the states on free atoms' orbitals, made orthogonal by Löwdin's method, and our own script averages over energy, so counts and shares are approximate.", "A shell's centre is the mean energy of the middle 80% of its filled states, over all its element's atoms, and its marks are the means around their 10% and 90% points. Its count includes its share of the bonds, so a formally empty shell has one too.", "Energies are from the Fermi level, and states are counted down to −12 eV, or −17 for Bi 6s and Bi 6p. A shell may have gaps between its marks, so its centre is a mean and needn't be a level. Weight in a distant band can pull a mark far out, and the centre too.", "Densities of states are of both spins, and are converged to about 5%, except beside narrow peaks and in dips. Those at the Fermi level are averaged over about 0.1 eV, so beside a steep edge they take in its tail.", "The rest of the states lies in shells that aren't named, such as most elements' outer s, or in no orbital, as between the atoms. Most metals' empty p shells aren't projected on, so their neighbours' counts and shares take in part of that weight.", "These states are calculated without spin–orbit coupling, which would split Bi 6p."], "caution": "The crystal's structure or ground state is in some doubt; see the notes after the results.", "structure": {"cell": {"a": 9.444, "b": 7.028, "c": 9.317}, "sites": [["Pd", "4c", 0, 0.0158, 0.25], ["Pd", "8f", 0, 0.2977, 0.5384], ["Pd", "8g", 0.2223, 0.7293, 0.25], ["Bi", "4c", 0, 0.4144, 0.25], ["Bi", "8e", 0.199, 0, 0]], "relaxed_in": "r²SCAN", "starting_structure": "a calculated one from the Alexandria database"}, "values": {"filled_shells": {"Pd 4d": {"electrons_per_atom": 9.4, "centre_eV": -2.72, "lower_mark_eV": -4.4, "upper_mark_eV": -1.2}, "Bi 6s": {"electrons_per_atom": 1.8, "centre_eV": -10.94, "lower_mark_eV": -12.4, "upper_mark_eV": -3.1}, "Bi 6p": {"electrons_per_atom": 3.0, "centre_eV": -3.74, "lower_mark_eV": -5.7, "upper_mark_eV": -0.6}}, "states_at_the_fermi_level_per_eV_per_atom": 0.52, "mean_states_per_eV_per_atom_in_ranges_from_the_fermi_level": {"−1.5 to 0 eV": 0.79, "−0.3 to 0 eV": 0.48, "0 to 0.3 eV": 0.45, "0 to 1.5 eV": 0.37}, "shares_at_the_fermi_level_percent": {"Bi 6p": 41, "Pd 4d": 40, "Bi 6s": 6, "the rest": 12}, "states_at_the_fermi_level_per_eV_per_atom_of_its_element": {"Pd 4d": 0.33, "Bi 6s": 0.09, "Bi 6p": 0.58}}, "ground_state": {"method": "r²SCAN", "program": "our DFT code", "energy_above_hull_meV_per_atom": 57, "magnetic_order": "none"}, "notes_on_the_results": {"notes": ["Within 1.5 eV of the Fermi level the density of states, per eV and atom and averaged over about 0.1 eV, is highest (1.38) at −1.40 eV. Within 1.5 eV of the Fermi level it is lowest (0.32) at +0.50 eV.", "The remaining notes are on the crystal's structure and ground state.", "Learned potentials relaxed some other structures of this formula and put them higher, and DFT didn't calculate them, so one may still be lower."]}, "run_times": {"this_property": ["Our DFT code, r²SCAN single point with density of states (16 atoms, 196 k-points, 1,008-point k-mesh for the density of states): 35 s on 16 vCPUs (AMD EPYC)."]}}